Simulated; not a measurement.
{"title": "H₂(g) + Cl* → H* + HCl(g), at a surface Si atom that is rebonded to a step on Cl-covered Si(001)-2×1 with rebonded SB steps", "sort": "exchange with a surface group", "process": "epitaxy on Si from the vapour, or its doping, pretreatment or contamination", "equation": "H₂(g) + Cl* → H* + HCl(g)", "surface": "Cl-covered Si(001)-2×1 with rebonded SB steps: a strip of the top layer, three dimers long, that repeats every eight surface spacings. The steps cross its dimer rows, and the lower terrace's first atoms are bonded to their edges. Each dangling bond bears Cl. The site is a surface Si atom that is rebonded to a step. In the equation, * marks a group on the surface.", "molecules": ["hydrogen"], "series": [{"series": "exchange with a surface group, as the face changes (reaction: H₂(g) + Cl* → H* + HCl(g); crystal: Si; cover of the other sites: Cl)", "what_changes": "the face", "here": "(001)-2×1 with rebonded SB steps, at a surface Si atom that is rebonded to a step"}, {"series": "exchange with a surface group, as the reaction changes (crystal: Si; face: (001)-2×1 with rebonded SB steps; cover of the other sites: Cl; at a surface Si atom that is rebonded to a step)", "what_changes": "the reaction", "here": "H₂(g) + Cl* → H* + HCl(g)"}], "method": {"slab": "The slab has 7 atomic layers, and was built at the bulk's r²SCAN+rVV10 lattice constants. Its lowest two layers are held, as is the underside's ending of H. The top's reconstruction and cover were chosen, and weren't tested against others. For this record DFT relaxed all but the 128 held atoms of the slab's 296 (Si₂₀₄H₆₄Cl₂₈), in a periodic cell of 15.37 by 30.75 Å at 90° (4.73 nm²) that is 25 Å high.", "dft": "Plane-wave PAW DFT in our DFT code, with a cutoff of 510 eV (around which the plane waves fade out), the single k-point (0.25, 0.25), Gaussian smearing of 0.02 eV and a dipole correction. Each gas is one molecule in a box, at the same cutoff. Structures were converged on r²SCAN+rVV10's own forces, to 0.03 eV/Å unless a doubt says otherwise, by our optimiser, in which a learned potential only chooses the next point. Each energy is then a single point with a search for lower electronic states, magnetic ones included. The values in HSE06-D3(BJ), rev-vdW-DF2, RPBE and ωB97M-V are such single points on r²SCAN+rVV10's structures, and not those methods' own minima or saddles. RPBE has no dispersion term, so can put a state that dispersion binds, as it does a large adsorbed molecule, far too high.", "search": "Paths were searched with the potential PET-MAD (PET-MAD-S 1.6, learned from r²SCAN without spin), with D3(BJ) added. From 1 choice of reacting atoms it relaxed 112 poses with the bonds half made, tried to climb from 16 of them to saddles, and drove the bonds from 10 other starts, and found 26 paths, repeats included. One of the lowest paths was then tried in DFT. Each saddle has a negative curvature in DFT, and was followed down on both sides. A lower path, or another reaction altogether, may exist. Any barrier between the gas and the path's start wasn't searched for in DFT.", "clusters": "A value “on a cluster” is the slab's in ωB97M-V, plus the named method's less ωB97M-V's on H11ClSi4, which is cut from each structure around the reacting atoms, with H on its 9 cut bonds. A gas is its own cluster. Those runs are our DFT code's, all-electron and scalar-relativistic, with the functionals in x2c-TZVPPall with added diffuse functions, and with no counterpoise correction. CCSD(T) is on restricted Hartree–Fock orbitals, with a frozen core and frozen natural orbitals, in x2c-TZVPPall, and MP2 adds the step to x2c-QZVPPall with diffuse functions, without extrapolating. Whatever the cluster leaves out, such as most of a molecule's binding by dispersion, stays the hybrid's. As a test of the cut, the change from r²SCAN+rVV10 to ωB97M-V in the barrier differs by 0.02 eV between cluster and slab, or 1% of that value.", "zero_point_terms": "They are harmonic, from the vibrations of 7 atoms at and around the reacting bonds, with all the others held. Each is for r²SCAN+rVV10's own states, and needn't suit a method whose value is between others.", "warnings": "The optimiser's points go through the program's interface for dynamics, which can warn of a trajectory's energy whenever the search jumps to an unrelated structure. A real change of electronic state at a given structure shows against its single point, and is then listed as a doubt."}, "known_errors": ["This sort of step hasn't been checked against measurements. Where 17 of our saddles' energies from the gas were set against experiments, mostly for small molecules on silicon and metals, r²SCAN+rVV10 was off by 0.38 eV on average (70% of their mean size), and too low in 16. On the same structures the error was 0.30 eV (55%) in rev-vdW-DF2, 0.28 eV (51%) in RPBE.", "In 94 random steps of this kind, a second search with two to four times the tries found a path more than 0.1 eV lower, or one with no barrier, in 6, where barriers averaged 1.0 eV. Six slower ones hadn't ended, and neither search can find a mechanism that wasn't among its routes.", "On our structures, mostly of non-metals, VASP's single points repeated 133 of r²SCAN+rVV10's barriers to 0.008 eV on average (1% of their mean size), and 159 reaction energies to 0.012 eV (1%). A finer k-mesh moved such values by under 0.01 eV on average (under 1%), and by 0.17 eV at most.", "Energies are electronic ones, extrapolated to no smearing, with no zero-point, thermal or entropy terms and no spin–orbit coupling. They hold for this slab and coverage, and the slab's size wasn't varied for this case."], "doubts": ["Some of these results are doubtful; see the notes after them."], "reacting_bonds": {"site_and_mechanism": "the two bonds swap partners", "bonds_to_form": ["H297–Si23", "H298–Cl295"], "bonds_to_break": ["H297–H298", "Si23–Cl295"]}, "outcome": "One saddle was found on the path.", "values": [{"quantity": "barrier", "definition": "The energy of the saddle less that of the path's start.", "eV": {"r²SCAN+rVV10": 1.99, "CCSD(T) on a cluster": 2.19, "HSE06-D3(BJ)": 2.0, "rev-vdW-DF2": 1.92, "RPBE": 2.16, "ωB97M-V": 2.11}, "agreement": "The slab's 4 methods with dispersion span 0.19 eV, or 10% of r²SCAN+rVV10's value.", "zero_point_term_to_add_eV": {"r²SCAN+rVV10": 0.02}}, {"quantity": "saddle's energy from the gas", "definition": "The energy of the saddle less that of the reactants apart. It's negative where the saddle lies below the gas's level.", "eV": {"r²SCAN+rVV10": 1.9, "CCSD(T) on a cluster": 2.06, "HSE06-D3(BJ)": 1.89, "rev-vdW-DF2": 1.84, "RPBE": 2.28, "ωB97M-V": 1.97}, "agreement": "The slab's 4 methods with dispersion agree on the sign, and span 0.13 eV, or 7% of r²SCAN+rVV10's value. RPBE, without dispersion, has the same sign as r²SCAN+rVV10.", "zero_point_term_to_add_eV": {"r²SCAN+rVV10": 0.08}}, {"quantity": "reverse barrier", "definition": "The energy of the saddle less that of the path's end.", "eV": {"r²SCAN+rVV10": 1.07, "CCSD(T) on a cluster": 1.35, "HSE06-D3(BJ)": 1.12, "rev-vdW-DF2": 0.97, "RPBE": 1.05, "ωB97M-V": 1.25}, "agreement": "The slab's 4 methods with dispersion span 0.28 eV, or 26% of r²SCAN+rVV10's value.", "zero_point_term_to_add_eV": {"r²SCAN+rVV10": -0.04}}, {"quantity": "largest rise", "definition": "Each method's own largest rise from one state to a later one, between the reactants and the products, among the states that it calculated. In r²SCAN+rVV10 it's from the path's start to the saddle.", "eV": {"r²SCAN+rVV10": 1.99, "CCSD(T) on a cluster": 2.19, "HSE06-D3(BJ)": 2.0, "rev-vdW-DF2": 1.92, "RPBE": 2.28, "ωB97M-V": 2.11}, "agreement": "The slab's 4 methods with dispersion span 0.19 eV, or 10% of r²SCAN+rVV10's value.", "zero_point_term_to_add_eV": {"r²SCAN+rVV10": 0.02}}, {"quantity": "adsorption energy", "definition": "The energy of the path's start less that of the reactants apart. It's negative where the gas binds, before it reacts. Only places near the reacting sites were searched.", "eV": {"r²SCAN+rVV10": -0.09, "CCSD(T) on a cluster": -0.13, "HSE06-D3(BJ)": -0.11, "rev-vdW-DF2": -0.08, "RPBE": 0.13, "ωB97M-V": -0.14}, "agreement": "The slab's 4 methods with dispersion agree on the sign, and span 0.06 eV. RPBE, without dispersion, has the opposite sign to r²SCAN+rVV10.", "zero_point_term_to_add_eV": {"r²SCAN+rVV10": 0.07}}, {"quantity": "reaction energy", "definition": "The energy of the products apart less that of the reactants apart. It's negative where the step releases energy. The surface after was relaxed from this path's end, and may not be in its lowest form.", "eV": {"r²SCAN+rVV10": 0.77, "CCSD(T) on a cluster": 0.68, "HSE06-D3(BJ)": 0.73, "rev-vdW-DF2": 0.77, "RPBE": 0.53, "ωB97M-V": 0.71}, "agreement": "The slab's 4 methods with dispersion agree on the sign, and span 0.06 eV, or 8% of r²SCAN+rVV10's value. RPBE, without dispersion, has the same sign as r²SCAN+rVV10.", "zero_point_term_to_add_eV": {"r²SCAN+rVV10": 0.08}}, {"quantity": "reaction energy before anything leaves", "definition": "The energy of the path's end less that of the reactants apart.", "eV": {"r²SCAN+rVV10": 0.84, "CCSD(T) on a cluster": 0.71, "HSE06-D3(BJ)": 0.77, "rev-vdW-DF2": 0.87, "RPBE": 1.23, "ωB97M-V": 0.72}, "agreement": "The slab's 4 methods with dispersion agree on the sign, and span 0.15 eV, or 18% of r²SCAN+rVV10's value. RPBE, without dispersion, has the same sign as r²SCAN+rVV10.", "zero_point_term_to_add_eV": {"r²SCAN+rVV10": 0.12}}, {"quantity": "desorption energy of what leaves", "definition": "The energy of the products apart less that of the path's end. It includes the surface's relaxation afterwards, and no barrier to it was searched for.", "eV": {"r²SCAN+rVV10": -0.07, "CCSD(T) on a cluster": -0.03, "HSE06-D3(BJ)": -0.04, "rev-vdW-DF2": -0.09, "RPBE": -0.69, "ωB97M-V": -0.01}, "agreement": "The slab's 4 methods with dispersion agree on the sign, and span 0.08 eV. RPBE, without dispersion, has the same sign as r²SCAN+rVV10.", "zero_point_term_to_add_eV": {"r²SCAN+rVV10": -0.04}}], "rate_constants": {"about": "log₁₀ of rates in s⁻¹ over one saddle at one site, by harmonic transition-state theory. Each takes its method's energies, and r²SCAN+rVV10's quantum vibrations of the atoms that the zero-point terms cover, with those under 50 cm⁻¹ raised to that. The spread is that of the methods with dispersion. It isn't the whole error, since tunnelling, other paths, anharmonic motion and the other atoms' entropy are left out. None is given where a barrier is too low for the theory, or from a molecule that the method binds by under 3kT. They haven't been checked against measurements, and aren't rates of growth or etching.", "tables": [{"of": "From the gas over the saddle. It's for a free site and an ideal gas at 1 Torr, and holds while adsorbed molecules mostly desorb again. None is given where they would mostly fill the site.", "rates": [{"celsius": 400, "log10_per_second": {"r²SCAN+rVV10": -10.2, "CCSD(T) on a cluster": -11.4, "HSE06-D3(BJ)": -10.1, "rev-vdW-DF2": -9.7, "RPBE": -13.1, "ωB97M-V": -10.7}, "spread_in_decades": 1.7}, {"celsius": 600, "log10_per_second": {"r²SCAN+rVV10": -6.9, "CCSD(T) on a cluster": -7.7, "HSE06-D3(BJ)": -6.8, "rev-vdW-DF2": -6.5, "RPBE": -9.1, "ωB97M-V": -7.2}, "spread_in_decades": 1.2}, {"celsius": 800, "log10_per_second": {"r²SCAN+rVV10": -4.7, "CCSD(T) on a cluster": -5.5, "HSE06-D3(BJ)": -4.7, "rev-vdW-DF2": -4.4, "RPBE": -6.5, "ωB97M-V": -5.1}, "spread_in_decades": 1.1}, {"celsius": 1000, "log10_per_second": {"r²SCAN+rVV10": -3.3, "CCSD(T) on a cluster": -3.9, "HSE06-D3(BJ)": -3.2, "rev-vdW-DF2": -3.0, "RPBE": -4.8, "ωB97M-V": -3.5}, "spread_in_decades": 0.9}]}]}, "states": {"about": "All of these are r²SCAN+rVV10's, unless a key names another method. An atom's number is its place in the cell, and a bonded neighbour is any atom within about 1.3 times the sum of the covalent radii, which at a saddle can be a mere contact. Energies count from the surface before the step, with any arriving gas far away. An imaginary wavenumber is from DFT's curvature along a direction that the optimiser's model gave, so its size is a lower limit. Stiff vibrations are the harmonic ones above 1300 cm⁻¹, of the atoms around the reacting bonds alone. Bader's charges are left out where their basins were doubtful, and on a slab with covalent bonds between like atoms, where their signs can mislead. Löwdin's are on another scale, and are too positive by the electrons that their orbitals miss, as their mean shows. A slab's gap and edges are those of the whole thin slab at its k-points, surface states and underside included, so they aren't the material's own. Those points omit Γ, so they can overstate even the slab's gap, and serve only to compare states. Where a molecule has no bound empty level, its LUMO is a state of its box. The dipole is the whole cell's, and is positive where its positive end is on top.", "in_order": [{"state": "the surface before the step", "is": "a minimum", "lengths_Å": {"Si23–Cl295": 2.06}, "bonded_neighbours_Å": {"Si23": "Cl295 2.06, Si55 2.39, Si54 2.40, Si27 2.51", "Cl295": "Si23 2.06"}, "loewdin_charges_e": {"Si23": 0.4, "Cl295": -0.2, "mean of all atoms": 0.04}, "gap_eV": {"r²SCAN+rVV10": 1.31, "HSE06-D3(BJ)": 1.76}, "band_edges_from_the_vacuum_eV": {"r²SCAN+rVV10": {"highest_filled": -6.2, "lowest_empty": -4.89}, "HSE06-D3(BJ)": {"highest_filled": -6.53, "lowest_empty": -4.76}}, "dipole_e_Å": -2.15}, {"state": "the arriving gas", "is": "a molecule of H₂", "lengths_Å": {"H297–H298": 0.74}, "stiff_vibrations_per_cm": [4431], "bonded_neighbours_Å": {"H297": "H298 0.74", "H298": "H297 0.74"}, "loewdin_charges_e": {"H297": 0.04, "H298": 0.04, "mean of all atoms": 0.04}, "homo_lumo_gap_eV": {"r²SCAN+rVV10": 10.91, "HSE06-D3(BJ)": 11.48}}, {"state": "the path's start", "is": "a minimum", "energy_eV": -0.09, "lengths_Å": {"H297–Si23": 3.91, "H298–Cl295": 3.03, "H297–H298": 0.74, "Si23–Cl295": 2.07}, "stiff_vibrations_per_cm": [4374], "bonded_neighbours_Å": {"Si23": "Cl295 2.07, Si55 2.39, Si54 2.40, Si27 2.51", "Cl295": "Si23 2.07", "H297": "H298 0.74", "H298": "H297 0.74"}, "loewdin_charges_e": {"Si23": 0.4, "Cl295": -0.2, "H297": 0.02, "H298": 0.03, "mean of all atoms": 0.04}, "gap_eV": {"r²SCAN+rVV10": 1.31, "HSE06-D3(BJ)": 1.77}, "dipole_e_Å": -2.14}, {"state": "the saddle", "is": "a saddle", "energy_eV": 1.9, "lengths_Å": {"H297–Si23": 1.74, "H298–Cl295": 1.85, "H297–H298": 0.86, "Si23–Cl295": 2.64}, "angles_deg": {"H298–H297–Si23": 84, "Cl295–Si23–H297": 72, "H297–H298–Cl295": 160, "Si23–Cl295–H298": 44}, "imaginary_wavenumber_per_cm": 555, "stiff_vibrations_per_cm": [1366, 2682], "bonded_neighbours_Å": {"Si23": "H297 1.74, H298 1.85, Si55 2.36, Si54 2.37, Si27 2.54, Cl295 2.64", "Cl295": "Si23 2.64", "H297": "H298 0.86, Si23 1.74", "H298": "H297 0.86, Si23 1.85"}, "loewdin_charges_e": {"Si23": 0.38, "Cl295": -0.45, "H297": 0.06, "H298": 0.2, "mean of all atoms": 0.04}, "gap_eV": {"r²SCAN+rVV10": 1.3, "HSE06-D3(BJ)": 1.75}, "dipole_e_Å": -2.08}, {"state": "the path's end", "is": "a minimum", "energy_eV": 0.84, "lengths_Å": {"H297–Si23": 1.5, "H298–Cl295": 1.29, "H297–H298": 1.78, "Si23–Cl295": 3.78}, "stiff_vibrations_per_cm": [2120, 2803], "bonded_neighbours_Å": {"Si23": "H297 1.50, Si55 2.38, Si54 2.40, Si27 2.48", "Cl295": "H298 1.29", "H297": "Si23 1.50", "H298": "Cl295 1.29"}, "loewdin_charges_e": {"Si23": 0.18, "Cl295": -0.16, "H297": -0.06, "H298": 0.25, "mean of all atoms": 0.04}, "gap_eV": {"r²SCAN+rVV10": 1.32, "HSE06-D3(BJ)": 1.77}, "dipole_e_Å": -2.08}, {"state": "the surface after the step", "is": "a minimum", "lengths_Å": {"H297–Si23": 1.49}, "stiff_vibrations_per_cm": [2186], "bonded_neighbours_Å": {"Si23": "H297 1.49, Si55 2.38, Si54 2.40, Si27 2.50", "H297": "Si23 1.49"}, "loewdin_charges_e": {"Si23": 0.19, "H297": -0.02, "mean of all atoms": 0.04}, "gap_eV": {"r²SCAN+rVV10": 1.31, "HSE06-D3(BJ)": 1.76}, "band_edges_from_the_vacuum_eV": {"r²SCAN+rVV10": {"highest_filled": -6.19, "lowest_empty": -4.87}, "HSE06-D3(BJ)": {"highest_filled": -6.51, "lowest_empty": -4.74}}, "dipole_e_Å": -2.1}, {"state": "the leaving gas", "is": "a molecule of HCl", "lengths_Å": {"H298–Cl295": 1.28}, "stiff_vibrations_per_cm": [2971], "bonded_neighbours_Å": {"Cl295": "H298 1.28", "H298": "Cl295 1.28"}, "loewdin_charges_e": {"Cl295": -0.19, "H298": 0.28, "mean of all atoms": 0.05}, "homo_lumo_gap_eV": {"r²SCAN+rVV10": 7.77, "HSE06-D3(BJ)": 8.29}}]}, "structures": {"about": "Positions in Å of the reacting groups and the atoms that hold them, with the vacuum along +z. The slab is periodic in its plane, so two bonded atoms may be printed a cell apart. The minima and saddles are r²SCAN+rVV10's.", "the path's start": "Si23 7.71 10.62 13.73; Si27 7.74 13.13 13.59; Si54 5.77 9.87 12.55; Si55 9.61 9.84 12.52; Cl295 7.72 9.90 15.67; H297 5.80 12.90 16.28; H298 5.79 12.15 16.27", "the saddle": "Si23 7.71 10.61 13.59; Si27 7.74 13.15 13.58; Si54 5.73 9.88 12.51; Si55 9.65 9.85 12.48; Cl295 7.69 8.13 14.52; H297 7.73 10.69 15.33; H298 7.72 9.83 15.27", "the path's end": "Si23 7.72 10.68 13.73; Si27 7.74 13.16 13.56; Si54 5.76 9.89 12.61; Si55 9.60 9.86 12.51; Cl295 5.89 7.89 15.49; H297 7.80 10.24 15.15; H298 6.78 8.83 15.54"}, "notes_on_the_results": {"doubts": ["The products apart lie below the path's end, so the surface or the molecule has rearranged, and the desorption energy is no plain binding energy."]}, "run_times": ["relaxations with the learned potential PET-MAD and D3(BJ) (296 atoms): 41 s on 8 vCPUs (Intel Xeon).", "search for the step's paths with the learned potential PET-MAD and D3(BJ) (298 atoms): 3,512 s on 16 vCPUs (AMD EPYC).", "r²SCAN+rVV10 relaxation in our DFT code, with the learned potential PET-MAD choosing the steps, 4 runs (296 to 298 atoms): 109 to 258 s each on 16 vCPUs (AMD EPYC).", "a run of our DFT code that needed more memory, 9 runs (296 to 298 atoms): 121 to 387 s each on 16 vCPUs (AMD EPYC, Intel Xeon).", "r²SCAN+rVV10 single point in our DFT code, with a search for lower electronic states, 7 runs (296 to 298 atoms): 164 to 216 s each on 32 vCPUs (AMD EPYC).", "r²SCAN+rVV10 relaxation of a molecule in our DFT code, with the learned potential PET-MAD choosing the steps, 2 runs (2 atoms): 13 to 15 s each on 8 vCPUs (AMD EPYC).", "r²SCAN+rVV10 single point of a molecule in our DFT code, with a search for lower electronic states, 2 runs (2 atoms): 13 to 18 s each on 8 vCPUs (AMD EPYC).", "r²SCAN+rVV10 search for saddles and their ends in our DFT code, with the learned potential PET-MAD choosing the steps (298 atoms): 1,541 s on 16 vCPUs (AMD EPYC).", "rev-vdW-DF2 single point of a molecule in our DFT code, with a search for lower electronic states, 2 runs (2 atoms): 9 to 13 s each on 8 vCPUs (AMD EPYC).", "RPBE single point of a molecule in our DFT code, with a search for lower electronic states, 2 runs (2 atoms): 6 to 7 s each on 8 vCPUs (AMD EPYC).", "HSE06-D3(BJ) single point of a molecule in our DFT code, with a search for lower electronic states, 2 runs (2 atoms): 9 to 15 s each on 8 vCPUs (AMD EPYC).", "ωB97M-V single point of a molecule in our DFT code, with a search for lower electronic states, 2 runs (2 atoms): 22 to 33 s each on 8 vCPUs (AMD EPYC).", "rev-vdW-DF2 single point in our DFT code, with a search for lower electronic states (296 atoms): 181 s on 32 vCPUs (AMD EPYC).", "RPBE single point in our DFT code, with a search for lower electronic states (296 atoms): 215 s on 16 vCPUs (AMD EPYC).", "HSE06-D3(BJ) single point in our DFT code, with a search for lower electronic states (296 atoms): 49 s on one H200.", "ωB97M-V single point in our DFT code, with a search for lower electronic states (296 atoms): 232 s on one H200.", "rev-vdW-DF2 single points on 4 structures in our DFT code, with a search for lower electronic states (298 atoms): 736 s on 32 vCPUs (AMD EPYC).", "RPBE single points on 4 structures in our DFT code, with a search for lower electronic states (298 atoms): 1,235 s on 16 vCPUs (AMD EPYC).", "HSE06-D3(BJ) single points on 4 structures in our DFT code, with a search for lower electronic states (298 atoms): 197 s on one H200.", "ωB97M-V single points on 4 structures in our DFT code, with a search for lower electronic states (298 atoms): 927 s on one H200.", "r²SCAN+rVV10 force constants by finite differences in our DFT code, 5 runs (296 to 298 atoms): 1,188 to 2,782 s each on 16 vCPUs (AMD EPYC, Intel Xeon).", "r²SCAN+rVV10 force constants by finite differences in our DFT code, 2 runs (2 atoms): 22 to 25 s each on 8 vCPUs (AMD EPYC).", "single points of a molecule or a capped cluster in HSE06-D3(BJ), ωB97M-V, r²SCAN+rVV10, in a triple-zeta basis, in our DFT code, 7 runs (2 to 16 atoms): 5 to 15 s each on 8 vCPUs (AMD EPYC).", "CCSD(T) of a molecule or a capped cluster in a triple-zeta basis, with MP2 in a quadruple-zeta one, in our DFT code, 7 runs (2 to 16 atoms): 5 to 100 s each on 8 vCPUs (AMD EPYC)."]}